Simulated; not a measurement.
{"formula": "Y2In3Ge", "space_group": "Pmm2", "property": "electric field gradients and quadrupole couplings", "method": {"name": "r²SCAN", "program": "dft", "known_error": "In our tests on 74 crystals, 83 quadrupole couplings of various elements lay typically 10% from the measured ones, and within 25% four times in five, though small ones can be far off."}, "notes": ["The gradients are for atoms at rest. Vzz is the tensor's principal value of largest size. A coupling is the size of eQVzz/h, for the isotope's tabulated quadrupole moment Q (Stone, IAEA, INDC(NDS)-0833, 2021). A site's number counts its element's sites in the structure's order.", "Spin–orbit coupling is left out, which can move the gradients at and beside In. In our tests it moved some heavy elements' by next to nothing, and Bi's in Bi₂Se₃ by over half."], "caution": "Some of these results are doubtful; see the notes after them.", "structure": {"cell": {"a": 3.899, "b": 4.717, "c": 8.047}, "sites": [["Y", "1a", 0, 0, 0], ["Y", "1b", 0, 0.5, 0.4613], ["In", "1c", 0.5, 0, 0.3112], ["In", "1c", 0.5, 0, 0.6529], ["In", "1d", 0.5, 0.5, 0.8283], ["Ge", "1d", 0.5, 0.5, 0.1563]], "relaxed_in": "r²SCAN", "starting_structure": "a guess, made by putting other elements into a structure that a learned potential had relaxed, and scaling its cell"}, "values": {"sites": {"Y1": {"Vzz_1e21_V_per_m2": 2.15, "asymmetry": 0.62}, "Y2": {"Vzz_1e21_V_per_m2": -2.12, "asymmetry": 0.32}, "In1": {"Vzz_1e21_V_per_m2": 5.41, "asymmetry": 0.04, "Vzz_axis": "along b", "isotope": "115In", "quadrupole_coupling_size_MHz": 101, "highest_NQR_line_MHz": 16.8}, "In2": {"Vzz_1e21_V_per_m2": 5.71, "asymmetry": 0.04, "Vzz_axis": "along a", "isotope": "115In", "quadrupole_coupling_size_MHz": 107, "highest_NQR_line_MHz": 17.8}, "In3": {"Vzz_1e21_V_per_m2": -4.9, "asymmetry": 0.52, "Vzz_axis": "along b", "isotope": "115In", "quadrupole_coupling_size_MHz": 91.5, "highest_NQR_line_MHz": 14.9}, "Ge": {"Vzz_1e21_V_per_m2": -9.82, "asymmetry": 0.48, "isotope": "73Ge", "quadrupole_coupling_size_MHz": 46.6, "highest_NQR_line_MHz": 7.61}}}, "ground_state": {"method": "r²SCAN", "program": "dft", "energy_above_hull_meV_per_atom": 195, "magnetic_order": "none"}, "notes_on_the_results": {"notes": ["By Löwdin's projections, In1's p orbital along the axis of Vzz holds 0.67 electrons, and the two across it 0.80 each on average; In2's p orbital along the axis of Vzz holds 0.78 electrons, and the two across it 0.78 each on average; In3's p orbital along the axis of Vzz holds 0.78 electrons, and the two across it 0.75 each on average. These counts move charge from anions to cations, so they compare only between sites with like neighbours, and to about 0.03 electron. In our tests an imbalance of under 0.2 electron followed the gradient poorly.", "At Y1, Y2 and Ge, a coarser mesh of k-points may change the gradient by up to a quarter, or by 0.04 × 10²¹ V/m² where it is small."]}, "run_times": {"this_property": ["r²SCAN single point with electric field gradients (6 atoms, 2,730 k-points): 22 s on 16 vCPUs (AMD EPYC).", "r²SCAN single point with electric field gradients (6 atoms, 1,296 k-points): 43 s on 4 vCPUs (AMD EPYC).", "r²SCAN single point (6 atoms, 600 k-points): 43 s on 4 vCPUs (AMD EPYC).", "Together these used 12 vCPU-minutes."]}}